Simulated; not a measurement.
{"formula": "TlGeCl3", "space_group": "P2_1/m", "property": "orbital make-up of the electronic states", "method": {"name": "r²SCAN+rVV10, with Löwdin's projections of the states", "program": "our DFT code", "known_error": "In our tests on 61 crystals, our DFT code and VASP agreed within 0.05 eV on a centre and 1 point on a share nine times in ten, but another choice of orbitals often changes a share by 10 to 60% of itself, and typically moves a centre by 0.1 eV, or by 0.3 for an early metal's d and 0.7 for a metal's p."}, "notes": ["Our DFT code projects the states on free atoms' orbitals, made orthogonal by Löwdin's method, and our own script averages over energy, so counts and shares are approximate.", "A shell's centre is the mean energy of the middle 80% of its filled states, over all its element's atoms, and its marks are the means around their 10% and 90% points. Its count includes its share of the bonds, so a formally empty shell has one too.", "Energies are from the valence-band top, and states are counted down to −17 eV. A shell may have gaps between its marks, so its centre is a mean and needn't be a level. Weight in a distant band can pull a mark far out, and the centre too.", "The shares of the highest filled and the lowest empty state are means over any states that are degenerate with them. Those within 0.3 eV can differ, since a flatter band nearby can outweigh that state.", "The rest of the states lies in shells that aren't named, such as most elements' outer s, or in no orbital, as between the atoms.", "These states are calculated without spin–orbit coupling, which would split Tl 6p.", "The remaining notes are on the crystal's structure and ground state.", "Without spin–orbit coupling, the gap in r²SCAN+rVV10 of a halide of Tl or Pb is typically about 10% too narrow.", "With spin–orbit coupling a gap in r²SCAN+rVV10 is usually too narrow, so it needn't be nearer the real one than the gap without."], "values": {"filled_shells": {"Tl 6s": {"electrons_per_atom": 2.0, "centre_eV": -3.21, "lower_mark_eV": -4.7, "upper_mark_eV": -0.8}, "Tl 6p": {"electrons_per_atom": 0.7, "centre_eV": null, "lower_mark_eV": null, "upper_mark_eV": -1.3}, "Ge 4s": {"electrons_per_atom": 1.8, "centre_eV": -5.59, "lower_mark_eV": -11.5, "upper_mark_eV": -0.4}, "Ge 4p": {"electrons_per_atom": 1.7, "centre_eV": null, "lower_mark_eV": null, "upper_mark_eV": -0.5}, "Cl 3p": {"electrons_per_atom": 5.4, "centre_eV": -2.39, "lower_mark_eV": -4.6, "upper_mark_eV": -1.0}}, "shares_within_0.3_eV_of_the_valence_band_top_percent": {"Cl 3p": 52, "Ge 4s": 22, "Ge 4p": 13, "Tl 6s": 9, "Tl 6p": 2, "the rest": 1}, "shares_within_0.3_eV_of_the_conduction_band_bottom_percent": {"Ge 4p": 44, "Tl 6p": 24, "Cl 3p": 16, "Ge 4s": 4, "the rest": 12}, "shares_of_the_highest_filled_state_percent": {"Cl 3p": 53, "Ge 4s": 23, "Ge 4p": 12, "Tl 6s": 10, "Tl 6p": 1, "the rest": 1}, "shares_of_the_lowest_empty_state_percent": {"Ge 4p": 41, "Tl 6p": 25, "Cl 3p": 15, "Ge 4s": 6, "Tl 6s": 1, "the rest": 13}}, "structure": {"cell": {"a": 5.695, "b": 6.808, "c": 7.409, "beta": 103.89}, "sites": [["Tl", "2e", 0.1801, 0.25, 0.2843], ["Ge", "2e", 0.415, 0.25, 0.8833], ["Cl", "2e", 0.8155, 0.25, 0.8589], ["Cl", "4f", 0.2983, -0.0003, 0.6696]], "relaxed_in": "r²SCAN+rVV10", "starting_structure": "a calculated one from the Alexandria database"}, "ground_state": {"method": "r²SCAN+rVV10", "program": "our DFT code", "energy_above_hull_meV_per_atom": 0, "magnetic_order": "none"}, "notes_on_the_results": {"notes": ["Part of Tl 6p lies far down, among the s bands, which pull its lower mark down to −15.1 eV, and can pull its centre too, which comes out at −4.97 eV, so neither is given as a value.", "Part of Ge 4p lies far down, among the s bands, which pull its lower mark down to −14.8 eV, and can pull its centre too, which comes out at −4.47 eV, so neither is given as a value."]}, "run_times": {"this_property": ["Our DFT code, r²SCAN+rVV10 single point with density of states (10 atoms, 80 k-points, 640-point k-mesh for the density of states): 33 s on 16 vCPUs (Intel Xeon)."]}}